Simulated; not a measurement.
{"formula": "Li2PaPt2", "space_group": "R-3m", "property": "optical response and colour of a metal", "method": {"name": "r²SCAN", "program": "dft", "known_error": "In our tests on 21 metals, its reflectance near 633 nm missed the measured one by 4 percentage points in the median, but by 19 to 28 in copper, TiN and AuAl₂, and in an earlier test by 38 in VN."}, "notes": ["The spectrum is that of independent particles, without local fields or spin–orbit coupling. The free electrons' damping isn't calculated, but taken as 0.1 eV. The transitions between bands are smeared by 0.1 eV, and their lifetimes, which would smooth peaks and dips, are left out.", "A reflectance is a flat surface's at normal incidence, and the colour is that of its mirror reflection in daylight. They and ε are means over polarisations. The film is free-standing and has that mean ε, and the sunlight is AM1.5G. The sphere is far smaller than the wavelength, and a value for a range is a mean over photon energy. The dip is the lowest clear local minimum from 390 to 750 nm, and its place is only rough.", "Correlation, which makes the electrons of a narrow f band heavier, is left out, so the real plasma energies are probably lower. r²SCAN misplaces the f levels of Pa, so the transitions from or to them are unreliable.", "The lowest plasmon is taken as the first energy at which ε₁ rises through zero with an ε₂ under 2, or under 5 if that zero is sharp. The strongest peak of energy loss can lie far higher. Over 8 eV ε₁ often grazes zero, so the plasmon can be many eV wide, and another zero could have counted. Its energy hasn't been tested against measurement.", "The remaining notes are on the crystal's structure and ground state.", "Few compounds of Pa have been made, so a missing competing phase is likelier than usual.", "DFT can miss strong correlation in the 5f bands of protactinium, so the real states at the Fermi level may be quite different."], "values": {"unscreened_plasma_energy_of_free_electrons_eV": 4.09, "least_unscreened_plasma_energy_over_polarisations_eV": 3.71, "polarisation_of_plasmon_and_onset": "across c", "lowest_plasmon_eV": 10.98, "interband_onset_eV": null, "reflectance_percent": {"450 nm": 53, "550 nm": 51, "633 nm": 49, "650 nm": 50}, "permittivity_at_633_nm": {"ε1": 3.2, "ε2": 17}, "dip_in_reflectance": {"wavelength_nm": 610, "reflectance_percent": 48}, "interband_ε2": {"0.5 eV": 50, "0.75 eV": 29, "1 eV": 27, "1.25 eV": 29, "1.5 eV": 22, "2 eV": 16, "3 eV": 13, "5 eV": 9.8}, "colour_CIELAB": {"L*": 77, "a*": -5, "b*": -2, "C*": 5}, "sunlight_absorbed_by_an_opaque_piece_percent": 44, "daylight_through_a_10_nm_film_percent": 21, "width_of_hyperbolic_range_eV": 0.0, "absorption_of_a_small_sphere_in_water_um2_per_um3": {"400 to 700 nm": 15, "700 to 1350 nm": 5.8}, "mean_interband_ε2_from_800_to_2500_nm": 29}, "structure": {"cell": {"a": 4.039, "c": 18.289}, "sites": [["Li", "6c", 0, 0, 0.1855], ["Pa", "3a", 0, 0, 0], ["Pt", "6c", 0, 0, 0.4227]], "relaxed_in": "r²SCAN", "starting_structure": "a guess, made by putting other elements into another crystal's structure, and relaxing or resizing it with learned potentials"}, "ground_state": {"method": "r²SCAN", "program": "dft", "energy_above_hull_meV_per_atom": 0, "magnetic_order": "none"}, "notes_on_the_results": {"notes": ["The free electrons' plasma energy is 4.09 eV (4.3 across c and 3.7 along c). The plasmon is given for light polarised across c, where the crystal conducts best. That polarisation's ε₁ first rises through zero at 1.63 eV, but with an ε₂ of 19 that is too damped to count as a plasmon. The lowest zero that is sharp, or has little loss, is the plasmon at 10.98 eV.", "Up to 8 eV, the mean ε₂ of the transitions between bands has a local peak of 26 at 2.4 eV. For light polarised across c, the ε₂ of the transitions between bands is already over 1 at 0.3 eV, the lowest energy that is looked at, so no onset is given. A clear window, in which it stays under 1 just above the plasmon, is looked for only where the plasmon lies under 5 eV.", "The absorption of a small sphere of it in water has no strong, clear peak between 0.5 and 5 eV, but rises to 51 μm² per μm³ by 5 eV. The sphere's plasmon needs ε₁ near −3.5 and a small ε₂.", "From 2.87 eV to 3.90 eV, ε₁ is negative for one polarisation and positive for another, and that is the widest of several such stretches. But to count as hyperbolic it has to be larger in size than ε₂ in both, and no such range is 0.05 eV wide. Within that stretch it comes nearest at 3.56 eV, where ε is 2.2 + 12i across c and −3.3 + 14i along c."]}, "run_times": {"this_property": ["r²SCAN single point with independent-particle optics (5 atoms, 864 k-points, 78 bands, k·p interpolation between the k-points): 23 s on 4 vCPUs (AMD EPYC)."]}}